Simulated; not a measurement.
{"formula": "Ta2V3Ge", "space_group": "R-3m", "property": "relaxed structure and formation energy", "method": {"name": "r²SCAN", "program": "dft", "known_error": "On alloys and other crystals with few anions or none in our tests, it missed measured formation enthalpies by 0.05 eV per atom and volumes by 1.5% on average. Its competing phases and elements may have used any of our builds. Put on one zero, their energies agreed within 0.13 meV per atom in nine of ten, but about one magnetic run in fifty ended in another state."}, "notes": ["A learned potential took the relaxation's first steps, and DFT finished it. No distortion of lower symmetry was looked for, except any that an order of spins or orbitals brings, so the crystal may be unstable against one.", "The values with spin–orbit coupling rest on a further run, with no atom moved. All the others leave it out.", "The hull is built from a list of measured and predicted phases of these elements, in the same method. Most of those were relaxed by a learned potential and then loosely by DFT, which in a few left the potential's cell as it was.", "In our tests the cohesive energies of 22 transition metals missed by 0.4 eV per atom on average, and a compound carries its elements' errors in proportion.", "The states at the Fermi level are averaged over about 0.1 eV.", "The formation energy is relative to bcc Ta, bcc V and diamond Ge."], "structure": {"cell": {"a": 4.958, "c": 12.636}, "sites": [["Ta", "6c", 0, 0, 0.3747], ["V", "9d", 0.5, 0, 0.5], ["Ge", "3a", 0, 0, 0]], "relaxed_in": "r²SCAN", "before_relaxation": {"source": "a calculated one from the Alexandria database", "space_group": "R-3m", "cell": {"a": 4.973, "c": 12.725}, "sites": [["Ta", "6c", 0, 0, 0.3751], ["V", "9d", 0.5, 0, 0.5], ["Ge", "3a", 0, 0, 0]]}}, "values": {"formation_energy_eV_per_atom": -0.273, "energy_above_hull_meV_per_atom": 31, "cohesive_energy_eV_per_atom": 5.91, "band_gap_eV": 0.0, "states_at_fermi_level_per_eV_per_atom": 0.84, "unenhanced_sommerfeld_coefficient_mJ_per_K2_per_mol_of_atoms": 1.97, "density_g_per_cm3": 10.88, "volume_Å3_per_atom": 14.95, "magnetic_order": "none", "formation_energy_with_spin_orbit_eV_per_atom": -0.276, "band_gap_with_spin_orbit_eV": 0.0, "states_at_fermi_level_with_spin_orbit_per_eV_per_atom": 0.86, "dimensions_of_bonding": 3, "is_polar": false, "nearest_neighbours_Å": {"V–V": 2.48, "V–Ge": 2.55, "Ta–Ge": 2.91}, "neighbours": {"Ta": "3 Ge at 2.91 Å, 9 V (6 at 2.94 and 3 at 2.99 Å) and 4 Ta (3 at 3.05 and 1 at 3.17 Å)", "V": "4 V at 2.48 Å, 2 Ge at 2.55 Å and 6 Ta (4 at 2.94 and 2 at 2.99 Å) [icosahedron]", "Ge": "6 V at 2.55 Å and 6 Ta at 2.91 Å [icosahedron]"}, "lowest_mixture_of_other_formulas": [{"formula": "TaV2", "space_group": "P6_3/mmc", "share_of_atoms": 0.5, "formation_energy_eV_per_atom": -0.136, "structure_is_by_analogy": true}, {"formula": "TaVGe", "space_group": "Pnma", "share_of_atoms": 0.5, "formation_energy_eV_per_atom": -0.473, "structure_is_by_analogy": true}], "energy_above_that_mixture_meV_per_atom": 31}, "notes_on_the_results": {"notes": ["Another structure of this formula, one from the Materials Project in space group P6_3/mmc, lies 14 meV per atom below the crystal. That structure has a formation energy of −0.287 eV per atom and 14.9 Å³ per atom, and is listed with 12 atoms in its primitive cell. On its own mesh of k-points, that structure's gap is zero in r²SCAN.", "The TaV₂ in the mixture lies 15 meV per atom below a measured form, which is in space group Fd-3m (COD 1527465).", "No lower state came from starting with parallel or opposed spins."]}, "run_times": {"relaxation_and_ground_state": ["The learned potential PET-OMat, first guess at the structure, which DFT may not use (6 atoms): 7 s on 4 vCPUs (Intel Xeon).", "r²SCAN single point, 11 runs: from 6 s (6 atoms, 7×7×7 k-mesh, light settings) to 30 s (6 atoms, 7×7×7 k-mesh, spin-polarised, light settings) on 4 vCPUs (Intel Xeon), summing to 2.5 min.", "r²SCAN single point, 3 runs (12 atoms, spin-polarised, light settings): from 24 s (196 k-points) to 45 s (256 k-points) on 16 vCPUs (Intel Xeon), summing to 95 s.", "r²SCAN relaxation (6 atoms, 432 k-points, 5 steps): 14 s on 4 vCPUs (Intel Xeon).", "r²SCAN single point with band energies (6 atoms, 8×8×8 k-mesh, bands at 247 k-points): 17 s on 4 vCPUs (Intel Xeon).", "r²SCAN single point with density of states (6 atoms, 6×6×6 k-mesh, 12×12×12 k-mesh for the density of states): 21 s on 4 vCPUs (Intel Xeon).", "r²SCAN+SOC single point with density of states (6 atoms, 6×6×6 k-mesh, 12×12×12 k-mesh for the density of states): 10 s on 16 vCPUs (AMD EPYC).", "Together these used 42 vCPU-minutes."]}}